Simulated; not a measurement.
{"material": "amorphous Fe₆₅P₂₁Zr₈Ga₆", "nominal_atomic_percent": {"Fe": 65.0, "Ga": 6.0, "P": 21.0, "Zr": 8.0}, "how_its_cells_were_made": "The learned potential PET-OMat-S 1.0 cooled 4 melts of about 100 atoms (starting temperature 1500 to 1800 K) at 17 to 20 K/ps, with its pressure corrected to DFT's, to 45% of their starting temperature, and then to 300 K in a few ps. VASP, in r²SCAN at one k-point, with collinear spin from a ferromagnetic start, then relaxed each glass's atoms and volume at 0 K. So fast a quench leaves more disorder than a real glass has, and the composition may really crystallise or unmix.", "cell": "Number 2 of 4. One cell's values scatter about the glass's.", "atoms_in_the_cell": {"Fe": 67, "Ga": 6, "P": 22, "Zr": 8}, "structure": {"method": "A learned potential's quench, relaxed in r²SCAN by VASP.", "cubic_cell_side_angstrom": 10.947, "positions_angstrom": {"Fe": [[0.41, 5.95, 8.0], [5.22, 8.34, 0.7], [8.07, 2.95, 4.45], [3.32, 8.7, 5.17], [10.47, 3.22, 5.13], [7.48, 3.86, 2.22], [4.44, 0.28, 4.76], [8.02, 2.62, 0.04], [1.09, 1.49, 4.42], [3.57, 9.11, 9.5], [2.76, 5.36, 6.72], [10.44, 3.71, 7.51], [1.09, 7.89, 6.29], [10.67, 0.12, 2.78], [5.6, 5.17, 8.86], [9.74, 7.25, 1.26], [7.74, 6.16, 2.11], [3.21, 2.82, 3.21], [10.89, 1.21, 6.75], [8.63, 4.78, 6.15], [8.87, 10.68, 6.6], [3.02, 7.13, 0.27], [3.18, 2.28, 0.75], [0.98, 5.96, 10.68], [4.55, 6.5, 5.04], [6.78, 7.54, 5.93], [3.77, 7.19, 2.67], [3.84, 4.26, 10.31], [2.82, 5.2, 3.97], [5.16, 9.78, 6.89], [0.85, 4.03, 2.96], [2.86, 6.49, 8.93], [5.06, 4.88, 3.03], [2.65, 0.29, 2.33], [7.78, 3.63, 8.65], [10.5, 7.26, 4.21], [5.55, 5.88, 0.84], [1.92, 2.66, 7.05], [6.08, 9.13, 9.32], [8.99, 9.65, 1.24], [6.38, 3.29, 6.66], [4.17, 3.67, 5.44], [6.89, 0.66, 8.22], [0.57, 0.18, 9.03], [5.31, 3.07, 1.42], [10.09, 3.98, 9.88], [3.03, 1.99, 9.2], [1.13, 3.59, 0.41], [0.52, 5.49, 5.47], [0.99, 8.21, 8.75], [4.58, 1.63, 6.85], [1.81, 4.31, 8.96], [9.49, 5.04, 3.67], [9.86, 2.56, 2.75], [9.89, 7.03, 9.83], [10.92, 9.93, 5.05], [7.27, 7.04, 8.56], [4.84, 7.28, 7.52], [8.58, 2.22, 6.62], [5.72, 2.63, 4.08], [1.82, 8.83, 3.03], [6.77, 5.01, 4.56], [0.98, 6.48, 2.31], [4.68, 9.73, 2.84], [5.43, 2.45, 9.23], [6.13, 7.46, 3.24], [8.1, 5.39, 10.59]], "Ga": [[9.2, 1.54, 8.79], [6.74, 0.85, 5.59], [9.93, 4.73, 1.27], [2.98, 4.92, 1.55], [2.26, 0.21, 10.67], [7.6, 7.79, 0.05]], "P": [[10.91, 9.78, 7.34], [8.2, 6.8, 4.4], [9.1, 5.53, 8.34], [2.0, 7.1, 4.42], [7.34, 9.17, 7.36], [10.5, 8.87, 2.72], [6.8, 9.35, 1.94], [7.83, 0.29, 10.86], [4.74, 1.18, 2.58], [5.43, 8.88, 4.83], [6.31, 4.02, 10.65], [4.97, 7.07, 9.82], [0.69, 2.38, 9.13], [3.97, 3.73, 7.86], [3.21, 9.28, 1.12], [4.56, 0.2, 8.67], [2.25, 10.5, 4.41], [1.83, 3.57, 5.05], [1.15, 1.93, 2.07], [2.96, 8.3, 7.4], [9.48, 0.97, 4.65], [6.03, 5.58, 6.66]], "Zr": [[2.42, 10.77, 7.0], [7.5, 1.02, 2.45], [9.11, 9.61, 9.3], [0.74, 8.92, 0.37], [10.33, 1.13, 0.31], [5.16, 0.2, 0.22], [9.46, 7.66, 6.72], [8.25, 9.38, 4.1]]}}, "density": {"method": "The volume that VASP's r²SCAN gave after the learned potential's quench.", "known_error": "Against 31 measured amorphous metals it was 3% high on average, and its root-mean-square error in a change was 9%.", "g_per_cm3": 7.05}}